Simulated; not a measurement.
{"formula": "Co3(AsO4)2", "space_group": "I-4", "property": "magnetic ground state among collinear orders", "method": {"name": "r²SCAN+U (U = 2.3 eV on Co)", "program": "dft", "known_error": "On oxides and halides with a U in our tests, it told rightly whether a magnet has a net moment or is an antiferromagnet in 158 of 184, missed measured ordered moments by 0.3 μB on average, and gave an order to 10 of 11 that really have none. Its competing phases and elements may have used any of our builds. Put on one zero, their energies agreed within 0.13 meV per atom in nine of ten, but about one magnetic run in fifty ended in another state."}, "notes": ["The moments are spins alone, and a site's is that within a sphere whose radius is about 0.4 of its atom's shortest bond.", "A label such as Co1 counts that element's sites, in the structure's order.", "In our tests on oxides, the gap in r²SCAN with a U missed measured ones by 0.5 eV on average, and was about as often too wide as too narrow."], "caution": "Some of these results are doubtful; see the notes after them.", "structure": {"cell": {"a": 6.885, "c": 18.664}, "sites": [["Co", "2a", 0, 0, 0], ["Co", "4e", 0, 0, 0.2729], ["Co", "4f", 0, 0.5, 0.0226], ["Co", "8g", 0.2463, 0.2459, 0.3734], ["As", "2b", 0, 0, 0.5], ["As", "2c", 0, 0.5, 0.25], ["As", "8g", 0.1546, 0.7535, 0.8741], ["O", "8g", 0.0043, 0.2732, 0.9467], ["O", "8g", 0.0103, 0.2045, 0.8086], ["O", "8g", 0.0421, 0.2715, 0.0995], ["O", "8g", 0.0504, 0.2192, 0.6423], ["O", "8g", 0.0461, 0.292, 0.2953], ["O", "8g", 0.0583, 0.2091, 0.4567]], "relaxed_in": "r²SCAN+U (U = 2.3 eV on Co)", "starting_structure": "a calculated one from the Materials Project"}, "values": {"magnetic_order": "ferrimagnetic", "kind_of_order_is_decided_in_this_method": false, "net_moment_μB_per_formula_unit": 1.0, "magnetisation_T": 0.079, "site_moments_μB": {"Co1": 2.64, "Co2": [2.63, -2.63], "Co3": [2.63, -2.63], "Co4": [2.6, -2.6], "O1": [0.08, -0.02], "O4": [0.04, -0.04], "O5": [0.05, -0.05]}, "list_of_orders": [{"order": "spins opposed in none of the Co2–Co4 pairs at 3.04 Å, all of the Co3–Co4 pairs at 3.11 Å and all of the Co1–Co4 pairs at 3.42 Å", "energy_meV_per_magnetic_atom": -3.3}, {"order": "the ground state's order (spins opposed in none of the Co2–Co4 pairs at 3.04 Å, all of the Co3–Co4 pairs at 3.11 Å and half of the Co1–Co4 pairs at 3.42 Å)", "energy_meV_per_magnetic_atom": -3.2}, {"order": "spins opposed in none of the Co2–Co4 pairs at 3.04 Å, all of the Co3–Co4 pairs at 3.11 Å and none of the Co1–Co4 pairs at 3.42 Å", "energy_meV_per_magnetic_atom": -3.0}, {"order": "spins opposed in all of the Co2–Co4 pairs at 3.04 Å, all of the Co3–Co4 pairs at 3.11 Å and none of the Co1–Co4 pairs at 3.42 Å", "energy_meV_per_magnetic_atom": -2.9}, {"order": "parallel spins", "energy_meV_per_magnetic_atom": 0}]}, "ground_state": {"method": "r²SCAN+U", "program": "dft", "energy_above_hull_meV_per_atom": 13}, "notes_on_the_results": {"notes": ["By their coarse meshes of k-points, the list's energies can be several meV off.", "The crystal lies 13 meV per atom above another structure of this formula, one from the Materials Project in space group P2_1/c.", "The magnetic order is undecided, since the lowest states are too close to rank with confidence. One of them has opposed spins and no net moment, and the values are for another. Spins are parallel out to 3.04 Å, and opposed in all of the Co3–Co4 pairs at 3.11 Å and in half of the Co1–Co4 pairs at 3.42 Å.", "No state is clearly lower than this one, of those found from 78 collinear starts. The list's distances and energies, per Co, are from rougher runs with fewer k-points, on the structure relaxed from parallel spins. With the full k-points, and relaxed only where that promised a gain, this state lies 3.2 meV per Co below parallel spins. Relaxing this order promised next to no gain, so its structure is the one to which the parallel start relaxed. The list leaves out further states, from −2.7 up.", "The electrons with a U may settle in several states, and this is the lowest that a search found in this cell."]}}